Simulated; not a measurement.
{"formula": "In3Se4", "space_group": "R-3m", "property": "plasma frequency and Fermi velocity", "method": {"name": "r²SCAN+rVV10", "program": "The DFT code and BoltzTraP2 26.3.1", "known_error": "In our tests on 28 metals, its plasma frequencies missed the measured ones by 13% in the median and were mostly too high, most of all in the magnets Fe and FeSn, at 1.7 and 2.6 times the measured."}, "notes": ["BoltzTraP2 interpolated the bands from 338 irreducible k-points. The sums over the Fermi surface are at 300 K, without spin–orbit coupling. The plasma frequency is Drude's, unscreened. All electrons are taken to have one mean free path λ, which isn't calculated. Correlations that make electrons heavier are left out."], "structure": {"cell": {"a": 3.997, "c": 38.235}, "sites": [["In", "3a", 0, 0, 0], ["In", "6c", 0, 0, 0.4264], ["Se", "6c", 0, 0, 0.1271], ["Se", "6c", 0, 0, 0.2906]], "relaxed_in": "r²SCAN+rVV10", "starting_structure": "a calculated one from the Materials Cloud three-dimensional crystals database, as copied in the data set Massive Atomic Diversity"}, "values": {"plasma_frequency_eV": 3.38, "rms_fermi_velocity_1e5_m_per_s": 8.81, "resistivity_times_mean_free_path_1e-16_ohm_m2": 38.4, "lowest_plasma_frequency_eV": 1.21, "highest_plasma_frequency_eV": 4.05, "resistivity_times_mean_free_path_along_best_axis_1e-16_ohm_m2": 26.8, "resistivity_times_mean_free_path_along_worst_axis_1e-16_ohm_m2": 277}, "ground_state": {"method": "r²SCAN+rVV10", "program": "dft", "energy_above_hull_meV_per_atom": 11, "magnetic_order": "none"}, "notes_on_the_results": {"notes": ["The plasma frequency is 4.05 eV in the ab plane and 1.21 along c, with a root mean square of 3.38.", "The resistivity times λ is 26.8 × 10⁻¹⁶ Ω m² in the ab plane and 277 along c, with a harmonic mean of 38.4."]}, "run_times": {"this_property": ["r²SCAN+rVV10 single point with band energies (7 atoms, 256 k-points, bands at 49 k-points): 17 s on 4 vCPUs (AMD EPYC).", "r²SCAN+rVV10 single point with band energies, 4 runs (7 atoms, 256 k-points): from 11 s (bands at 140 k-points) to 20 s (bands at 338 k-points) on 16 vCPUs, summing to 62 s.", "BoltzTraP2, band interpolation and Boltzmann transport, 3 runs (7 atoms, 2 bands): from 4 s (140 irreducible k-points) to 5 s (338 irreducible k-points) on 4 vCPUs (AMD EPYC), summing to 14 s.", "Together these used 19 vCPU-minutes."]}}